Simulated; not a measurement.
{"fragment": "HCOO", "formula": "CHO2", "covered_by": "cod*, 2 in the cell, or 1.3 a nm²", "abbreviations": {"cod": "1,5-cyclooctadiene, C8H12"}, "face": "Ru(0001)", "about": "Part of a network of reactions for the thermal atomic layer deposition of Ru on itself. The slab was cut from the crystal at rev-vdW-DF2's lattice (a = 2.711, c = 4.276 Å), and is 6.4 Å thick, with its lowest 50% of atoms held. In rev-vdW-DF2's tests of this slab with Cl, CO and an adatom, a finer k-mesh than the energies' moved an energy of adsorption by up to 0.01 eV (0.5%), a wider cell (where the site was the same) by 0.01 eV (0.6%), and more held layers by 0.07 eV (3.3%), where the percentages are of those energies' mean size.", "method": "Plane-wave PAW DFT in our DFT code. rev-vdW-DF2 made the structures and vibrations, from starts that learned potentials proposed, and r²SCAN+rVV10, optB88-vdW and RPBE are single points on those structures. optB88-vdW is close kin to rev-vdW-DF2, so their agreement shows little. RPBE has no dispersion, so it binds large fragments too weakly, to the slab and to each other. A star marks what is adsorbed. Energies are electronic, with no zero-point energy unless they say so. PET-MAD ran with D3 dispersion. The slab is Ru100, with its lowest 50 atoms held, in a cell of 1.59 nm² by 25 Å, with a dipole correction. Its k-mesh is 2×2 shifted for structures and 3×3 shifted for energies, which are extrapolated from a Gaussian smearing of 0.2 eV. Each energy had a search for lower electronic states. rev-vdW-DF2's also tested for a magnet, and the other methods have spin only where it found one. In a bond or a structure the slab's atoms are marked (s) and the layer's (l), and z is from the slab's highest atom under the layer alone. Atoms count as bonded within 1.22 times the sum of their covalent radii plus 0.1 Å, and hollows of different stacking aren't told apart. Wavenumbers are with the slab held still, so by the reduced mass the stretch of a bond to one of its atoms is too low, by up to about half where that atom is much the lighter. The layer is held still too, so the stretch of a heavy atom's bond to one of its light atoms can be several times too low. The layer's copies are spectators, and whatever the equation names is added to them. Every structure has that same count, which stay whole on the slab but are arranged anew, and its energy is taken against the layer alone, as its own search arranged it, which needn't be the lowest way. What is added can squeeze the spectators into the rest of a small cell, which can cost more than on a wide face at this coverage. Only a metal atom that is added, bare or in a complex, may bond to spectators, and not if one of its ligands is their like. Any other bond to one counts as another species, and so as another step. Whether such a layer would form, or last at a process's temperature, isn't tested here.", "the_layer_alone_in_rev-vdW-DF2": {"copies_by_their_bonds": {"C to 2 Ru (×4); H to 1 Ru (×4)": 1, "C to 1 Ru (×4); H to 1 Ru (×2)": 1}}, "known_errors": ["Against 9 binding energies of H, O and small molecules on Ru, Rh and Ir, derived from measurements, the mean absolute error was 0.33 eV (29% of the mean size) in rev-vdW-DF2, 0.49 (43%) in r²SCAN+rVV10, 0.33 (29%) in optB88-vdW and 0.29 (25%) in RPBE. In rev-vdW-DF2, all of them were too strong. RPBE's error is mostly that of NH₃ and two alkanes, which it binds too weakly or not at all. In rev-vdW-DF2, 7 differences between them of over 0.2 eV (0.61 on average) were 25% off, and 100% had the right sign. So rev-vdW-DF2 missed our pass mark (0.2 eV and 25%, with differences under 50% off and 85% right in sign). Trends between faces are barely tested. No measured case had a halogen, a precursor or a large ligand, or was on Mo or a compound.", "That check is of clean faces. Among spectators only two values were checked, water's binding among O on Ru and CO's barrier to burning among O on Rh (with 0.44 of a layer, against the measured 0.5), and the mean absolute error was 0.18 eV (20% of the mean size) in rev-vdW-DF2, 0.33 (37%) in r²SCAN+rVV10, 0.18 (21%) in optB88-vdW and 0.27 (30%) in RPBE. These are too few for a pass.", "A lower arrangement may exist. A fragment that is no step's reactant has seldom had such a start.", "Of 161 random states and tops on covered faces, a search twice as long from another seed found one lower by over 0.1 eV for 29 (18%), by 1.12 eV at most, and only a higher one for 25. It found one for 1 of the 2 that had none.", "In 14 random cases with no spin in the narrower cells, VASP's r²SCAN+rVV10 gave the saddles' heights over their two ends within 0.008 eV of this program's on average (1.0% of their mean size), and 0.04 eV at worst."], "search": "The learned potential PET-MAD relaxed 73 starts, and then 32 changes to the lowest. Another learned potential relaxed the lowest again. DFT relaxed 4 of the proposed structures.", "reaction": "2 H2O(g) + CH4(g) → HCOO* + 3.5 H2(g)", "its_energy_eV": {"covered": {"rev-vdW-DF2": 0.65, "r²SCAN+rVV10": 0.74, "optB88-vdW": 0.56, "RPBE": 1.57, "range": "1.01 eV, 115% of their mean size (0.18 eV without RPBE)", "signs": "agree"}, "clean": {"rev-vdW-DF2": 0.67, "r²SCAN+rVV10": 0.73, "optB88-vdW": 0.54, "RPBE": 1.57}}, "rise_from_the_clean_face_eV": {"rev-vdW-DF2": -0.02, "r²SCAN+rVV10": 0.01, "optB88-vdW": 0.02, "RPBE": 0.0, "range": "0.04 eV, of values near zero (0.04 eV without RPBE)", "signs": "too near zero to tell"}, "in_rev-vdW-DF2": {"bonded": "O to 1 Ru (×2)", "bonded_on_the_clean_face": "O to 1 Ru (×2)", "bonds_to_the_slab_Å": {"O1–Ru(s)": [2.14], "O4–Ru(s)": [2.13]}, "own_bonds_Å": {"O1–C2": 1.27, "C2–H3": 1.11, "C2–O4": 1.26}, "bader_charge_e": -0.65, "bader_charges_e": {"O1": -1.14, "C2": 1.57, "H3": 0.05, "O4": -1.13}, "work_function_eV": {"the_layer_alone": 3.68, "with_it": 3.58}, "wavenumbers_cm-1": "90 125 133 293 315 326 740 948 1292 1327 1504 2917", "to_the_nearest_spectators_Å": ["O1–H(l) 2.62", "O1–H(l) 2.78"], "structure_Å": "O1 0.00 0.00 1.67; C2 0.58 -0.98 2.23; H3 0.58 -0.97 3.34; O4 1.15 -1.96 1.68; Ru(s) -0.09 0.15 -0.47; Ru(s) 1.28 -2.16 -0.45; H(l) 1.15 2.33 1.36; H(l) -2.73 0.41 1.35"}, "notes": ["Some of the clean face's values are from a cell of another width."], "run_times": ["a search for a fragment's layers with the learned potential PET-MAD (260 atoms): 7,534 s on 16 vCPUs (AMD EPYC).", "anneals by molecular dynamics, and relaxations with a learned potential, and not DFT (140 atoms): 61 s on one shared H100.", "relaxations with a learned potential, and not DFT, 2 runs (140 to 144 atoms): 1 to 3 s each on one shared H100.", "rev-vdW-DF2 relaxation of a slab in our DFT code, 8 runs (140 to 144 atoms): 224 to 499 s each on 16 vCPUs (AMD EPYC, Intel Xeon).", "rev-vdW-DF2 single point on a slab in our DFT code, with a search for lower electronic states, 3 runs (140 to 144 atoms): 154 to 1,228 s each on 16 vCPUs (AMD EPYC, Intel Xeon).", "a search for a fragment's poses with the learned potential PET-MAD (104 atoms): 648 s on 16 vCPUs (AMD EPYC).", "a search for a fragment's poses among spectators with the learned potential PET-MAD (144 atoms): 786 s on 16 vCPUs (Intel Xeon).", "r²SCAN+rVV10 single point on a slab in our DFT code, with a search for lower electronic states, 2 runs (140 to 144 atoms): 357 to 619 s each on 16 vCPUs (AMD EPYC).", "optB88-vdW single point on a slab in our DFT code, with a search for lower electronic states, 2 runs (140 to 144 atoms): 116 to 165 s each on 16 vCPUs (AMD EPYC).", "RPBE single point on a slab in our DFT code, with a search for lower electronic states, 2 runs (140 to 144 atoms): 106 to 378 s each on 16 vCPUs (AMD EPYC, Intel Xeon).", "rev-vdW-DF2 force constants of an adsorbate by finite differences in our DFT code (144 atoms): 1,806 s on 16 vCPUs (Intel Xeon)."]}